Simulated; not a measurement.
{"formula": "Rb2AgCl3", "space_group": "Pnma", "property": "surface energy and band edges", "of": {"face": "(0 0 1)", "terminations": ["Rb, with Cl at 0.22 Å beneath it as cut", "Ag, with Cl at 0.62 Å beneath it as cut"]}, "method": {"name": "r²SCAN+rVV10 on a slab, with HSE06 for the band edges that are marked so", "program": "dft", "known_error": "In our tests on ten faces, ionisation energies were on average 0.4 eV off in HSE06 and 0.8 in r²SCAN, and up to 1.1 and 1.7 too low (MgO), and seven faces' affinities 0.3 and 0.4 eV off on average, and up to 0.9 and 1.2; the surface energy is untested."}, "notes": ["The band edges are the crystal's own, and leave out the face's states in the gap, which either side may hold.", "The cut breaks 9.9 Rb–Cl (3.26 to 3.41 Å) and 2.5 Ag–Cl (2.59 Å) bonds per nm², for the two new faces together.", "The slab's two sides differ, so its energy and stress are their means, and any pair of numbers is in the order of the terminations.", "The slab is bare and stoichiometric. A learned potential (PET-OMat) chose its cut and starting positions, from which r²SCAN+rVV10 relaxed it, with its middle held. A reconstruction may have been missed.", "The remaining notes are on the crystal's structure and ground state.", "r²SCAN+rVV10 puts Cu's and Ag's filled d levels too high, so such a compound's gap is typically 1 to 2 eV too narrow, and can close."], "values": {"mean_surface_energy_J_per_m2": 0.27, "ionisation_energy_eV": [5.41, 6.43], "electron_affinity_eV": [1.92, 2.94], "ionisation_energy_hse06_eV": [6.12, 7.1], "electron_affinity_hse06_eV": [1.61, 2.59], "filled_surface_states_above_valence_top_eV": 0.23, "mean_tensile_surface_stress_averaged_over_directions_N_per_m": 0.0, "outer_atoms_move_out_from_slab_middle_A": [{"Rb": -0.24}, {"Ag": -0.66}]}, "structure": {"cell": {"a": 9.065, "b": 4.446, "c": 17.639}, "sites": [["Rb", "4c", 0.0723, 0.25, 0.2122], ["Rb", "4c", 0.2434, 0.25, 0.9584], ["Ag", "4c", 0.1231, 0.25, 0.6328], ["Cl", "4c", 0.0057, 0.25, 0.4023], ["Cl", "4c", 0.1925, 0.25, 0.7752], ["Cl", "4c", 0.3831, 0.25, 0.5732]], "relaxed_in": "r²SCAN+rVV10", "starting_structure": "a measured one from the Crystallography Open Database", "slab": {"atoms": 48, "thickness_A": 35.3, "surface_cell": {"a": 4.45, "b": 9.07, "gamma": 90.0}}}, "ground_state": {"method": "r²SCAN+rVV10", "program": "dft", "energy_above_hull_meV_per_atom": 0, "magnetic_order": "none"}, "run_times": {"this_property": ["The learned potential PET-OMat, first guess at the structure, which DFT may not use (24 atoms): 8 s on 4 vCPUs (AMD EPYC).", "The learned potential PET-OMat, screening and relaxations of candidate slabs, 3 runs (at most 128 atoms): from 98 s (1 face) to 6.8 min (14 faces) on 16 vCPUs, summing to 11 min.", "r²SCAN+rVV10 single point, 15 runs (cell with vacuum): from 13 s (24 atoms, 15 k-points) to 65 s (72 atoms, 10 k-points) on 16 vCPUs (AMD EPYC), summing to 8.2 min.", "r²SCAN+rVV10 single point, 4 runs (24 atoms): from 23 s (6 k-points, cell with vacuum) to 26 s (30 k-points) on 4 vCPUs (AMD EPYC), summing to 99 s.", "r²SCAN+rVV10 relaxation in a fixed cell, 10 runs (cell with vacuum): from 18 s (24 atoms, 8 k-points, 5 steps) to 62 s (72 atoms, 4 k-points, 6 steps) on 16 vCPUs (AMD EPYC), summing to 6.0 min.", "r²SCAN+rVV10 single point with band energies, 5 runs (cell with vacuum): from 65 s (48 atoms, 15 k-points, bands at 21 k-points) to 3.3 min (72 atoms, 10 k-points, bands at 21 k-points) on 16 vCPUs (AMD EPYC), summing to 11 min.", "r²SCAN+rVV10 single point with band energies, 2 runs (24 atoms, bands at 1 k-point): 17 s (10 k-points) and 21 s (18 k-points) on 4 vCPUs (AMD EPYC).", "HSE06 single point (24 atoms, 10 k-points): 18 s on 32 vCPUs (AMD EPYC).", "HSE06 single point, 5 runs (cell with vacuum): from 48 s (24 atoms, 6 k-points) to 1.7 min (48 atoms, 3 k-points) on 16 vCPUs (AMD EPYC), summing to 6.8 min.", "Together these used 12 vCPU-hours.", "These runs were for 5 cuts of its faces together."]}}